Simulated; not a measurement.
{"step": "H2O* + O* → 2 OH*", "face": "hexagonal MoSi₂(10-11)", "about": "Part of a network of reactions for the thermal atomic layer deposition of MoSi2 on itself. The slab was cut from the crystal at rev-vdW-DF2's lattice (a = 4.612, c = 6.600 Å), and is 6.8 Å thick, with its lowest 45% of atoms held and Si outermost. In rev-vdW-DF2 it had the lowest surface energy, by only 0.7%, of 24 endings of 6 low-index faces that aren't polar, each in its smallest cell, at chemical potentials midway between those of the film's equilibria with its two neighbouring solids. In rev-vdW-DF2's tests of this slab with Cl, CO and an adatom, a finer k-mesh than the energies' moved an energy of adsorption by up to 0.02 eV (1.5%), a wider cell (where the site was the same) by 0.02 eV (1.3%), and more held layers by 0.03 eV (2.0%), where the percentages are of those energies' mean size. The solid MoSi2 of a cycle's reactions is the usual form, against which this one's static energy is +0.028 eV an atom in rev-vdW-DF2. The film is taken to be this form of the crystal, though it may grow in another, or be amorphous.", "method": "Plane-wave PAW DFT in our DFT code. rev-vdW-DF2 made the structures and vibrations, from starts that learned potentials proposed, and r²SCAN+rVV10, optB88-vdW and RPBE are single points on those structures. optB88-vdW is close kin to rev-vdW-DF2, so their agreement shows little, and RPBE has no dispersion, so it binds large fragments too weakly. A star marks what is adsorbed. Each fragment is alone in its cell on a clean face, where a film that grows is crowded and rough. Energies are electronic, with no zero-point energy unless they say so. The slab is Mo18Si42, with its lowest 27 atoms held, in a cell of 1.07 nm² by 22.5 Å, with a dipole correction. Its k-mesh is 2×2 shifted for structures and 3×3 for energies, which are extrapolated from a Gaussian smearing of 0.2 eV. Each energy had a search for lower electronic states. rev-vdW-DF2's also tested for a magnet, and the other methods have spin only where it found one. Wavenumbers are with the slab held still, so by the reduced mass the stretch of a bond to one of its atoms is too low, by up to about half where that atom is much the lighter. Reactants and products are each at their lowest found, and apart, from runs that aren't among those timed here. Atoms count as bonded within 1.22 times the sum of their covalent radii plus 0.1 Å, and hollows of different stacking aren't told apart.", "search": "The learned potential PET-MAD began 18 scans and 40 guesses with the bonds half made, and refined the lowest, which it also tried at 24 other places. Another learned potential climbed from 32 copies of the lowest tops. DFT tried 2 of the lowest paths, and a lower one may exist. Moves between sites and conformers are taken to be faster than the step. One calculator jumped between all these structures, which is the likely cause of any warning on its trajectory's energy.", "known_errors": ["Against 15 barriers of small molecules on Ru, Rh, Ir and NiAl, derived from measurements (three are those of functionals that match molecular beams, one of them RPBE), the mean absolute error was 0.41 eV (46% of the mean size) in rev-vdW-DF2, 0.50 (55%) in r²SCAN+rVV10, 0.35 (39%) in optB88-vdW and 0.16 (18%) in RPBE. On average rev-vdW-DF2 put the 7 from the gas 0.56 eV (77%) too low, the 5 splittings on the surface 0.29 eV (31%) too low and the 3 recombinations 0.28 eV (22%) too high. In rev-vdW-DF2, 29 differences between them of over 0.2 eV (0.87 on average) were 58% off, and 86% had the right sign. So rev-vdW-DF2 missed our pass mark (0.2 eV and 25%, with differences under 50% off and 85% right in sign). RPBE met it. Trends between faces are barely tested. No measured case had a halogen, a precursor or a large ligand, or was on Mo or a silicide.", "A random 162 steps were searched again on PET-MAD alone, about three times as hard and from another seed. In rev-vdW-DF2 its top was over 0.1 eV lower (about 14% of a typical barrier) in 24, and that much higher in 11. Only 10 of the lower ones were converged saddles that lead to the products, and those were at most 0.5 eV lower.", "As a test of the program alone, VASP made r²SCAN+rVV10 single points on the same structures for 1099 steps of smaller fragments without spin. Its barriers differed from our DFT code's by a mean 0.004 eV (0.6% of their mean size), and by at most 0.03."], "outcome": "The top is a saddle that was converged on DFT's forces, with a negative curvature along its mode. DFT relaxations from its two sides gave the structures before and after it. Those could stop at 0.05 eV/Å, so either may be a shelf and no true minimum.", "top_above_the_reactants_eV": {"rev-vdW-DF2": 0.09, "r²SCAN+rVV10": 0.18, "optB88-vdW": 0.04, "RPBE": 0.3, "range": "0.26 eV, 170% of their mean size (0.14 eV without RPBE)"}, "reaction_energy_eV": {"rev-vdW-DF2": -0.88, "r²SCAN+rVV10": -1.06, "optB88-vdW": -0.95, "RPBE": -0.67, "range": "0.39 eV, 44% of their mean size (0.18 eV without RPBE)", "signs": "agree"}, "rates": {"about": "By transition-state theory, at kT/h over the highest in free energy of the top and the two sides, with no tunnelling, diffusion or count of equivalent paths. Where two fragments meet, a constant is per site, and is to be multiplied by both coverages. The adsorbate's atoms vibrate harmonically on a rigid slab, with imaginary modes and those under 50 cm⁻¹ raised to that, which understates the entropy of what is loosely bound.", "°C": [200, 300, 400], "forward": {"rev-vdW-DF2_zero_point_change_to_the_top_eV": -0.1, "rev-vdW-DF2_prefactor_over_the_top_at_300_°C_per_s": "1.2e+12", "log10_rate_constant_per_s": {"rev-vdW-DF2": [12.2, 12.2, 12.2], "r²SCAN+rVV10": [11.2, 11.4, 11.5], "optB88-vdW": [12.7, 12.6, 12.5], "RPBE": [10.0, 10.4, 10.6], "range": [2.7, 2.2, 1.9], "range_without_RPBE": [1.5, 1.2, 1.0]}}, "backward": {"rev-vdW-DF2_zero_point_change_to_the_top_eV": -0.11, "rev-vdW-DF2_prefactor_over_the_top_at_300_°C_per_s": "5.9e+12", "log10_rate_constant_per_s": {"rev-vdW-DF2": [3.6, 5.2, 6.4], "r²SCAN+rVV10": [0.7, 2.9, 4.3], "optB88-vdW": [3.4, 5.0, 6.2], "RPBE": [3.7, 5.3, 6.4], "range": [3.0, 2.4, 2.1], "range_without_RPBE": [2.9, 2.3, 2.1]}}}, "in_rev-vdW-DF2": {"apart": {"H2O*": "O to 1 Si", "O*": "O to 2 Si", "OH*": "O to 1 Mo and 1 Si"}, "along_the_path": {"before": {"eV_against_the_top_on_the_structures_mesh": -0.07, "parting_O1–H2_Å": 1.02, "forming_H2–O4_Å": 1.72, "bonded": "O to 1 Si; O to 1 Mo and 1 Si"}, "top": {"eV_against_the_top_on_the_structures_mesh": 0.0, "parting_O1–H2_Å": 1.19, "forming_H2–O4_Å": 1.28, "bonded": "O to 1 Si; O to 1 Mo and 1 Si"}, "after": {"eV_against_the_top_on_the_structures_mesh": -0.72, "parting_O1–H2_Å": 3.23, "forming_H2–O4_Å": 0.98, "bonded": "O to 1 Si; O to 1 Mo and 1 Si"}}, "at_the_top": {"bonds_to_the_slab_Å": {"O1–Si(s)": [1.89], "O4–Si(s)": [1.68], "O4–Mo(s)": [2.21]}, "own_bonds_Å": {"O1–H2": 1.19, "O1–H3": 0.98}, "bader_charge_e": -1.53, "bader_charges_e": {"O1": -1.29, "H2": 0.63, "H3": 0.57, "O4": -1.43}, "work_function_eV": {"clean": 5.07, "with_it": 4.7}, "d_band_centre_of_the_bonded_atoms_when_clean_eV": -0.1, "largest_move_of_a_slab_atom_Å": 0.3, "wavenumbers_cm-1": "804i 162 229 327 355 445 499 786 838 1155 1545 3590", "structure_Å": "O1 0.00 0.00 1.35; H2 -1.17 -0.11 1.14; H3 0.33 -0.75 1.88; O4 -2.33 -0.02 0.60; Si(s) 0.72 0.09 -0.39; Mo(s) -1.56 0.90 -1.25; Si(s) -3.83 -0.58 0.11"}}, "run_times": ["a search for a fragment's poses with the learned potential PET-MAD (63 atoms): 191 s on 16 vCPUs (AMD EPYC).", "a search for a step's saddles with the learned potential PET-MAD (64 atoms): 1,135 s on 16 vCPUs (Intel Xeon).", "rev-vdW-DF2 search for a saddle and its ends in our DFT code, with the learned potential PET-MAD choosing the steps (64 atoms): 281 s on 16 vCPUs (AMD EPYC).", "rev-vdW-DF2 relaxation of a slab in our DFT code (60 atoms): 35 s on 16 vCPUs (Intel Xeon).", "rev-vdW-DF2 single point on a slab in our DFT code, with a search for lower electronic states, 3 runs (60 to 64 atoms): 17 to 202 s each on 16 vCPUs (AMD EPYC, Intel Xeon).", "r²SCAN+rVV10 single point on a slab in our DFT code, with a search for lower electronic states, 2 runs (60 to 64 atoms): 61 to 96 s each on 16 vCPUs (AMD EPYC, Intel Xeon).", "optB88-vdW single point on a slab in our DFT code, with a search for lower electronic states, 2 runs (60 to 64 atoms): 28 to 101 s each on 16 vCPUs (AMD EPYC, Intel Xeon).", "RPBE single point on a slab in our DFT code, with a search for lower electronic states, 2 runs (60 to 64 atoms): 34 to 49 s each on 16 vCPUs (Intel Xeon).", "searches for saddles and their ends with a learned potential, and not DFT (64 atoms): 37 s on one shared H100.", "rev-vdW-DF2 force constants of an adsorbate by finite differences in our DFT code (64 atoms): 295 s on 16 vCPUs (Intel Xeon)."]}